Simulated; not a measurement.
{"formula": "BaAl2(P2O7)2", "space_group": "P-1", "property": "point defect", "of": {"defect": "Ti on Al's site"}, "method": {"name": "HSE06 supercell at one k-point, with the atoms held where r²SCAN left them after a search in PBEsol, and corrected for its size", "program": "VASP 6.6.1, with our DFT code for the band gap and the permittivities, and pydefect 0.10.1 for the correction"}, "notes": ["Charges from +1 to −3 were calculated, in a supercell of 84 atoms whose images lie 9.6 Å apart. There, at one mean-value k-point, away from Γ, VASP relaxed 25 defect structures with PBEsol, and then, with r²SCAN, the best at each charge that the defect held. A relaxation stops, often at its first step in the second functional, once it is predicted to gain under 4 meV more in the first or 8 meV in the second, and that gain is counted. One that runs out of steps may have up to 50 meV left. The size correction (after Kumagai and Oba) uses a static permittivity of 5.5 to 7.7 by axis.", "VASP then ran HSE06 on four of the defect's structures and on the perfect cell, with the atoms held. Those are the states that were stable in r²SCAN or might become so, with any other spin that lay lowest in PBEsol but that neither of the two could hold, and the hybrid hasn't tested any other charge. The valence-band top is the perfect cell's highest level, moved by r²SCAN's step from its k-point to the true top, and the gap of 7.5 eV is HSE06's by our DFT code.", "Each charge's spin was chosen at a k-point that splits degenerate levels, and in PBEsol unless another came close there, so a higher one may be the true one. Only the nearest neighbours are listed, so longer bonds may be left out.", "The remaining notes are on the crystal's structure and ground state.", "The gap in r²SCAN is typically 20 to 30% too narrow, by our tests."], "caution": "Some of these results are doubtful; see the notes after them.", "structure": {"cell": {"a": 6.041, "b": 6.088, "c": 7.778, "alpha": 96.59, "beta": 102.3, "gamma": 104.67}, "sites": [["Ba", "1a", 0, 0, 0], ["Al", "2i", 0.3775, 0.6907, 0.2293], ["P", "2i", 0.1808, 0.4648, 0.8073], ["P", "2i", 0.4881, 0.2444, 0.3372], ["O", "2i", 0.0747, 0.6762, 0.2627], ["O", "2i", 0.2259, 0.6382, 0.9772], ["O", "2i", 0.2464, 0.6144, 0.6593], ["O", "2i", 0.3238, 0.3692, 0.2371], ["O", "2i", 0.3328, 0.3001, 0.8288], ["O", "2i", 0.4293, 0.0077, 0.2225], ["O", "2i", 0.4789, 0.2409, 0.5271]], "relaxed_in": "r²SCAN", "starting_structure": "a guess, made by putting other elements into another crystal's structure, and relaxing or resizing it with learned potentials"}, "values": {"host_band_gap_eV": 7.47, "stable_charges": [1, 0, -1, -2], "transition_levels": [{"charges": "+1/0", "above_valence_band_eV": 3.47, "below_conduction_band_eV": 4.0}, {"charges": "0/-1", "above_valence_band_eV": 6.28, "below_conduction_band_eV": 1.2}, {"charges": "-1/-2", "above_valence_band_eV": 7.36, "below_conduction_band_eV": 0.11}]}, "ground_state": {"method": "r²SCAN", "program": "our DFT code", "energy_above_hull_meV_per_atom": 0, "magnetic_order": "none"}, "notes_on_the_results": {"notes": ["As the Fermi level rises through the gap, the defect's charge goes from +1 to 0, then −1, then −2. (+1/0) lies 3.47 eV above the valence-band top and 4.00 eV below the conduction-band bottom. (0/−1) lies 6.28 eV above the valence-band top and 1.20 eV below the conduction-band bottom. (−1/−2) lies 7.36 eV above the valence-band top and 0.11 eV below the conduction-band bottom.", "Counting from the valence-band top, the study from r²SCAN's energies, in the same gap, has (+1/0) at 3.95 eV; (0/−1) at 6.38 eV; (−1/−2) at 7.13 eV.", "At a charge of +1, it has 6 O at 1.90 to 1.97 Å, where Al had 6 O at 1.86 to 1.93 Å. At a charge of 0, with one unpaired electron and 98% of the atoms' spin on one Ti, it has 6 O at 1.97 to 2.05 Å, where Al had 6 O at 1.86 to 1.93 Å. At a charge of −1, with two unpaired electrons and 97% of the atoms' spin on one Ti, it has 6 O at 2.08 to 2.15 Å, where Al had 6 O at 1.86 to 1.93 Å. At a charge of −2, with one unpaired electron and 93% of the atoms' spin on one Ti, it has 6 O at 2.04 to 2.31 Å and 1 P at 2.43 Å, where Al had 6 O at 1.86 to 1.93 Å, and lies 0.5 Å off the site, and one O atom has moved 0.9 Å away from the defect's site.", "Where Ti has a partly filled d or f shell, its levels are less sure, since its structures and spins come from semilocal functionals, and a hybrid too can misplace such a shell. That near the conduction-band bottom, and at so high a charge, (−1/−2) may not lie in the gap at all, given the error of the correction for the cell's size.", "In the study in r²SCAN, the last electron at a charge of −2 is bound hardly more deeply, if at all, than one that traps itself in the perfect crystal, which gains 0.94 eV with its self-interaction avoided. So it may belong or pass to the host, and that charge may not be stable. HSE06 often makes so wide a gap too narrow, by a few tenths of an eV or, in the widest, by over 2 eV, so levels may lie further from one edge or both than is given, and one just inside the true gap may be missed."], "on_the_method": {"known_error": "Twenty donors' levels were 0.13 eV from measured ones on average, but the eight deeper than 0.1 eV were 0.3 off and the worst 1.2."}}, "run_times": {"this_property": ["Our DFT code, r²SCAN single point (21 atoms, 45 k-points): 14 s on 4 vCPUs (AMD EPYC).", "Our DFT code, HSE06 single point with band energies (21 atoms, 18 k-points, bands at 2 k-points): 75 s on 16 vCPUs (AMD EPYC).", "Our DFT code, r²SCAN single point with band energies (21 atoms, 80 k-points, bands at 4 k-points): 8 s on 16 vCPUs (AMD EPYC).", "Our DFT code, r²SCAN DFPT Γ-point phonons, permittivity and Born charges with their ground state (21 atoms, 45 k-points, further k-points of its own for the field's response): 46 s on 16 vCPUs (AMD EPYC).", "pydefect, finite-size charge corrections, 29 runs: 2 to 3 s each on 4 vCPUs, summing to 74 s.", "Its runs, timed or not, include those on the perfect crystal, and the semilocal search for the defect's structures."]}}